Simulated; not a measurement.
{"formula": "Sr7Ca5", "space_group": "Cmmm", "property": "Bader charges", "method": {"name": "r²SCAN, with Bader's analysis of the density", "program": "our DFT code", "known_error": "In our tests on over 100 crystals, our DFT code's and VASP's mean charges of an element differed by 0.01 e in the median, and by about 0.3 e at most, in perchlorates, where our DFT code's match a calculation with all the electrons."}, "notes": ["Sites are numbered by element in the order of the structure's list, and are given only where an element's atoms differ by 0.05 e or more.", "A Bader charge is not an oxidation state: in a salt it's usually smaller, and in an alloy it also counts how the atoms share the space.", "Our own script averages the atoms' charges, and gives any maximum of the density on a bond between two like atoms of a non-metal or metalloid to those atoms."], "caution": "Some of these results are doubtful; see the notes after them.", "structure": {"cell": {"a": 9.239, "b": 28.424, "c": 4.59}, "sites": [["Sr", "2a", 0, 0, 0], ["Sr", "4i", 0, 0.1713, 0], ["Sr", "8q", 0.2359, 0.4132, 0.5], ["Ca", "2b", 0.5, 0, 0], ["Ca", "4f", 0.25, 0.25, 0.5], ["Ca", "4i", 0, 0.3244, 0]], "relaxed_in": "r²SCAN", "starting_structure": "a calculated one from the Alexandria database"}, "values": {"mean_charges_e": null}, "ground_state": {"method": "r²SCAN", "program": "our DFT code", "energy_above_hull_meV_per_atom": 10, "magnetic_order": "none"}, "notes_on_the_results": {"notes": ["A run for this analysis departs from the ground state's: the energy differs by over 25 meV per atom. So one of the two isn't converged, or they are in different states. For that reason its figures, which follow, don't count as the crystal's values.", "Bader charges, in e, as each element's mean: Sr +0.52 and Ca −0.72.", "Where an element's atoms differ, their charges by site are: Sr1 −0.03, Sr2 +0.59, Sr3 +0.61, Ca1 −1.26, Ca2 −0.60 and Ca3 −0.58.", "The atoms' regions have mean volumes, in Å³, of: Sr 42.3 and Ca 61.3.", "The remaining notes are on the crystal's structure and ground state.", "The crystal's relaxation moved far from the starting structure.", "No moments are counted, by the atomic spheres and the net moment, but the run that gives the ground state's energy is spin-polarised, which the real crystal may not be. Its spin density's absolute value adds up to 0.43 μB per atom. Other results here may be for a state without spin."]}, "run_times": {"this_property": ["Our DFT code, r²SCAN single point with Bader charges (12 atoms, 144 k-points, spin-polarised): 3.8 min on 16 vCPUs (AMD EPYC)."]}}